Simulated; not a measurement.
{"material": "amorphous Zn₄₈Hf₂₆Sn₁₆Ga₁₀ oxide", "family": "amorphous oxide semiconductors", "design": {"base": "Zn", "second": "Sn", "second_percent": 16, "third": "Ga", "third_percent": 10, "fourth": "Hf", "fourth_percent": 26}, "nominal_atomic_percent": {"Ga": 4.05, "Hf": 10.53, "O": 59.51, "Sn": 6.48, "Zn": 19.43}, "method": "One cell of this glass, which learned potentials quenched from the melt and DFT then relaxed. One cell's values scatter about the glass's. Springs kept the hot anions from pairing. So fast a quench leaves more disorder than a real glass has, and the composition may really crystallise or unmix. VASP then calculated the cells in r²SCAN+rVV10 at one k-point, without spin. A cell counts as relaxed if no force is over 0.15 eV/Å. A learned potential proposes how the ions follow a strain or a field, and directions in which it slides are pinned. That can leave one cell's modulus a fifth too high. The moduli are Voigt's averages, an upper bound. Neighbours are counted within 1.32 times the cation's usual distance to its three nearest anions, and their means are over the cations. The mean bond length averages each kind of bond's median. The formation energy is from the elements' crystals and molecules, whose runs had their own cutoff and k-meshes, with no correction. The electrons' responses are plain r²SCAN's. ε∞ is from our DFT code, by perturbation theory on a 3×3×3 mesh, with the cells as VASP had relaxed them. The ions' part of κ is VASP's, with Born charges from a finite field at one k-point. The spectrum is VASP's, of independent electrons on a 3×3×3 mesh, with the empty bands raised by HSE06's shift. Tauc's line is fitted where α is 30,000 to 200,000 per cm, and no gap is given where it ends well below the cells' lowest transitions. The index is at 633 nm, from our DFT code's ε∞, with that spectrum's dispersion.", "check_against_measurements": {"summary": "Against measurements on dense films and bulk glasses of oxides and oxynitrides, this method's mean error, and its root-mean-square error in a change, were: density 1% low and 5% (45 cases); Young's modulus 18% low and 21% (29 cases); index 1% high and 3% (34 cases); dielectric constant κ 3% low and 37% (76 cases); Tauc gap 13% low and 23% (31 cases, and 1 with no value). Over amorphous materials of all sorts, they were 1% high and 2% for 50 bond lengths, and 1% high and 13% for 53 coordination numbers. No formation energy or thermal conductivity was compared. Those cases had ε∞ from VASP's finite field at one k-point, so the index and κ with our DFT code's ε∞ haven't been compared with measurements.", "properties": {"density": {"bar": "met", "least_change_taken_as_resolved": "12%"}, "Young's modulus": {"bar": "missed, with an error in a change of 21% (23% among films), against a bar of 11% and 64% for predicting no change", "least_change_taken_as_resolved": "26%"}, "refractive index": {"bar": "missed, with an error in a change of 4.1% among films, against a bar of 3.5% and 19% for predicting no change", "least_change_taken_as_resolved": "7%"}, "dielectric constant κ": {"bar": "missed, with an error in a change of 37% (45% among films), against a bar of 15% and 90% for predicting no change", "least_change_taken_as_resolved": "57%"}, "mean bond length": {"bar": "missed, with an error in a change of 2.7% among films, against a bar of 2% and 22% for predicting no change", "least_change_taken_as_resolved": "4%"}, "mean coordination number": {"bar": "missed, with an error in a change of 13% (15% among films), against a bar of 10% and 69% for predicting no change", "least_change_taken_as_resolved": "17%"}}}, "atoms_in_the_cell": {"Ga": 4, "Hf": 10, "O": 59, "Sn": 7, "Zn": 19}, "density_g_per_cm3": 6.96, "youngs_modulus_gpa": 121.693, "mean_coordination": 5.125, "mean_bond_length_angstrom": 2.038, "formation_energy_ev_per_atom": -2.281, "static_dielectric_constant": 14.799, "refractive_index": 2.062, "bulk_modulus_gpa": 115.391, "shear_modulus_gpa": 45.948, "electronic_dielectric_constant": 4.111, "hse06_gap_between_levels_at_gamma_ev": 3.435, "failures": [], "structure_from_the_learned_potential": {"cubic_cell_side_angstrom": 10.75, "positions_angstrom": {"Ga": [[8.195, 10.057, 8.427], [5.879, 6.494, 10.099], [7.247, 8.398, 4.741], [3.679, 8.294, 9.695]], "Hf": [[0.87, 0.784, 3.431], [2.83, 5.283, 9.215], [5.566, 1.703, 2.609], [2.893, 0.708, 0.322], [0.337, 2.893, 0.179], [10.461, 8.889, 5.879], [6.957, 9.094, 1.131], [7.788, 6.029, 2.275], [6.014, 0.26, 5.943], [2.038, 8.719, 2.924]], "O": [[3.142, 5.07, 2.872], [5.728, 10.496, 1.882], [5.487, 8.978, 5.34], [9.297, 8.795, 7.704], [6.44, 2.453, 0.781], [9.418, 1.657, 0.512], [7.638, 10.298, 4.901], [4.17, 3.945, 8.551], [7.43, 1.969, 3.319], [4.922, 7.249, 8.589], [7.282, 7.127, 0.398], [3.937, 5.806, 5.659], [2.907, 9.981, 1.631], [0.851, 5.013, 4.828], [0.325, 4.254, 1.801], [9.283, 0.835, 8.275], [4.891, 0.571, 4.234], [7.346, 1.833, 6.206], [1.551, 1.652, 9.644], [9.857, 2.616, 6.011], [4.707, 3.025, 3.976], [1.929, 2.363, 4.025], [1.009, 9.742, 7.382], [10.218, 6.439, 9.689], [7.024, 7.987, 2.932], [9.902, 3.555, 9.284], [0.189, 9.722, 10.033], [6.721, 4.975, 9.49], [3.901, 7.873, 3.243], [7.443, 10.107, 10.137], [1.194, 1.402, 1.414], [10.007, 2.116, 3.366], [5.754, 5.609, 2.579], [9.071, 8.0, 4.78], [4.394, 1.638, 9.687], [10.342, 10.734, 4.95], [2.248, 10.271, 4.377], [4.795, 7.923, 0.423], [8.74, 4.766, 7.352], [2.155, 7.3, 9.436], [8.381, 4.528, 1.096], [4.349, 5.419, 0.009], [6.517, 10.08, 7.69], [4.193, 0.397, 6.866], [9.694, 6.809, 2.1], [3.84, 2.032, 1.49], [8.622, 9.81, 1.788], [0.343, 9.729, 2.459], [0.286, 7.127, 7.026], [3.494, 10.047, 9.583], [1.109, 7.825, 4.635], [1.847, 7.026, 1.678], [8.409, 5.008, 3.949], [1.714, 5.054, 7.525], [3.07, 8.042, 6.68], [2.244, 2.151, 6.623], [7.073, 2.305, 8.876], [1.656, 4.355, 10.354], [6.779, 6.85, 5.854]], "Sn": [[8.669, 2.72, 7.678], [4.076, 6.475, 1.776], [4.951, 7.369, 6.49], [1.925, 6.414, 5.957], [5.611, 3.311, 9.849], [0.285, 8.152, 8.824], [8.747, 1.32, 4.768]], "Zn": [[4.779, 4.907, 4.156], [10.12, 10.527, 0.827], [8.346, 2.75, 1.815], [9.558, 8.529, 2.911], [8.158, 5.507, 5.747], [8.61, 5.05, 9.964], [2.683, 9.996, 6.333], [1.288, 5.615, 3.012], [0.432, 0.428, 8.595], [10.547, 5.189, 8.044], [2.929, 3.215, 2.647], [3.061, 2.257, 8.273], [10.036, 4.09, 3.527], [0.193, 6.193, 0.748], [7.723, 1.266, 10.407], [4.765, 9.569, 3.361], [5.048, 0.083, 8.698], [3.524, 1.857, 5.184], [0.976, 3.216, 5.732]]}}, "structure_relaxed_by_dft": {"cubic_cell_side_angstrom": 10.663, "positions_angstrom": {"Ga": [[8.131, 9.934, 8.296], [5.866, 6.468, 9.994], [7.297, 8.376, 4.713], [3.625, 8.2, 9.635]], "Hf": [[0.834, 0.697, 3.402], [2.766, 5.2, 9.114], [5.394, 1.804, 2.659], [2.88, 0.789, 0.415], [0.255, 2.894, 0.168], [0.067, 8.868, 5.613], [6.836, 9.019, 1.107], [7.813, 5.923, 2.197], [5.893, 0.265, 5.929], [2.075, 8.592, 2.846]], "O": [[2.999, 5.153, 2.976], [5.69, 10.484, 1.901], [5.431, 8.925, 5.227], [9.261, 8.711, 7.579], [6.358, 2.507, 0.867], [9.286, 1.663, 0.463], [7.472, 10.27, 4.749], [4.086, 3.82, 8.488], [7.28, 2.047, 3.33], [4.904, 7.234, 8.508], [7.315, 7.067, 0.366], [3.995, 5.709, 5.701], [2.9, 10.235, 2.046], [0.834, 4.815, 4.851], [0.524, 4.023, 1.956], [9.19, 0.827, 8.23], [4.682, 0.601, 4.279], [7.228, 1.803, 6.205], [1.572, 1.735, 9.607], [9.693, 2.649, 5.926], [4.75, 3.046, 4.141], [1.896, 2.24, 4.001], [1.027, 9.686, 7.34], [10.1, 6.44, 9.494], [7.136, 7.878, 2.885], [9.836, 3.516, 9.135], [0.307, 9.641, 9.941], [6.662, 4.931, 9.401], [3.944, 7.815, 3.17], [7.1, 10.052, 9.965], [1.064, 1.312, 1.356], [9.859, 1.983, 3.263], [5.767, 5.512, 2.484], [9.154, 8.058, 4.699], [4.413, 1.575, 9.762], [10.17, 0.052, 4.938], [1.838, 9.873, 4.603], [4.814, 7.836, 0.427], [8.591, 4.752, 7.302], [2.14, 7.203, 9.237], [8.512, 4.468, 1.007], [4.304, 5.33, 10.636], [6.471, 9.823, 7.531], [4.214, 0.422, 7.08], [9.865, 6.625, 2.078], [3.687, 2.271, 1.539], [8.568, 9.71, 1.565], [0.341, 9.553, 2.408], [0.376, 7.077, 6.844], [3.493, 9.961, 9.716], [1.193, 7.418, 4.348], [1.983, 7.085, 1.428], [8.419, 4.949, 3.876], [1.685, 4.892, 7.437], [3.046, 7.972, 6.548], [2.161, 1.91, 6.613], [6.952, 2.281, 8.838], [1.455, 4.533, 10.324], [6.791, 6.855, 5.804]], "Sn": [[8.541, 2.703, 7.639], [4.028, 6.361, 1.751], [4.951, 7.362, 6.427], [1.989, 6.228, 5.864], [5.523, 3.316, 9.847], [0.266, 8.134, 8.641], [8.591, 1.319, 4.717]], "Zn": [[4.742, 4.902, 4.103], [10.131, 10.488, 0.769], [8.277, 2.729, 1.839], [9.442, 8.409, 2.755], [8.105, 5.469, 5.656], [8.56, 5.082, 9.786], [2.747, 10.005, 6.43], [0.959, 5.814, 3.019], [0.452, 0.488, 8.527], [10.422, 5.196, 7.851], [2.399, 3.382, 2.506], [3.179, 2.057, 8.184], [10.052, 3.909, 3.666], [0.399, 6.195, 0.527], [7.582, 1.245, 10.379], [4.734, 9.545, 3.342], [5.224, 10.639, 8.887], [3.466, 2.014, 5.168], [0.947, 3.09, 5.818]]}}, "run_times": ["r²SCAN response to a field in our DFT code, 4 runs (99 to 101 atoms): 32 to 38 s each on one H100."]}